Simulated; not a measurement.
{"formula": "ZnCr2O4", "space_group": "Fd-3m", "property": "the elastic constants, and the bulk, shear and Young's moduli", "method": {"name": "small strains, starting from the crystal as relaxed in vdW-DF3-opt2", "program": "VASP 6.6.1", "run_in": "vdW-DF3-opt2", "as_run": ["VASP strained the relaxed crystal, in vdW-DF3-opt2."], "in_general": "The cell is strained slightly along each independent direction, its atoms are relaxed, and the elastic constants are read from the stresses, in the ground state's own method and magnetic order. The moduli are Hill's means for a dense polycrystal at 0 K. They say how a perfect crystal gives at first, and nothing of when it yields or breaks. Our DFT code, VASP or ABINIT gives the forces and stresses, and our own scripts fit the constants to them. Outside our DFT code they also relax the atoms, and they correct VASP's stress for its cutoff."}, "notes": ["VASP strained the relaxed crystal, in vdW-DF3-opt2."], "structure": {"origin_choice": 2, "cell": {"a": 8.316}, "sites": [["Zn", "8a", 0.125, 0.125, 0.125], ["Cr", "16d", 0.5, 0.5, 0.5], ["O", "32e", 0.2613, 0.2613, 0.2613]], "relaxed_in": "vdW-DF3-opt2", "starting_structure": "a measured one from the Crystallography Open Database"}, "values": {"bulk_modulus_in_GPa": 188, "shear_modulus_in_GPa": 63, "Young's_modulus_in_GPa": 169}, "notes_on_the_results": {"notes": ["Elastic constants in GPa (atoms relaxed under strains of about 1%, averaged over magnetic domains): C₁₁ = 258, C₁₂ = 154, C₄₄ = 70.6.", "A polycrystal, by Hill's mean: bulk modulus 188 GPa, shear modulus 62.6 GPa, Young's modulus 169 GPa, Poisson's ratio 0.35."]}, "run_times": {"this_calculation": ["The learned potential PET-OMat, finite-difference Hessian to precondition DFT's relaxation, 5 runs (28 atoms): 12 to 15 s each on 4 vCPUs (AMD EPYC), summing to 66 s.", "VASP, vdW-DF3-opt2 relaxation in a fixed cell for the elastic constants, 5 runs (28 atoms, 64 k-points, spin-polarised): from 7.1 min (2 steps) to 26 min (6 steps) on 32 vCPUs, summing to 84 min.", "Together these used 45 vCPU-hours."]}}